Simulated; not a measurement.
{"series": "Guests put into the same voids of amorphous Cu₅₀Ta₅₀, in which only the guest changes", "guest": "Al", "host": "amorphous Cu₅₀Ta₅₀", "what": "One extra Al atom, put in turn into each cell's roomiest void and the roomiest that lies 4.5 Å or more from that, and the lowest way that was found out of the place in which it comes to rest. That can be the site of a host atom, which it has pushed away. These are single hops, often uphill or with neighbours moving too, and not a path across the film.", "method": "Plane-wave PAW DFT in our DFT code, in neutral cells at the host's own lattice, with a Gaussian smearing of 0.1 eV and no vibrational terms. r²SCAN relaxed the atoms to about 0.025 eV/Å, and ran climbing-image elastic bands to 0.06, at the one k-point (¼, ¼, ¼) and without the program's default test that a top has only one unstable direction. Its energies are single points with a search for lower electronic states, on a shifted 2×2×2 mesh, with a smooth cutoff centred on 510 eV, and are extrapolated to no smearing. PBEsol and RPBE have the same structures, scaled to the host's volume in that functional, with no relaxation or search of their own, so a very low barrier can come out negative. They start from r²SCAN's state, or for a foreign guest from V to Ni afresh, with a moment on it.", "search": "The learned potential PET-MAD-S 1.6 let the guest fall, up to six times, to any lower state that it found within 2 Å or behind a barrier under 0.3 eV. It then pulled it in up to 16 directions until it rested in a well 2 Å or more away, and relaxed up to six of those paths. r²SCAN ran up to four of the lowest. From r²SCAN's start, another learned potential then made bands to up to 32 points around the guest, and r²SCAN ran up to three of the lowest. Where r²SCAN met a lower start, both searches proposed again from there, for up to six rounds in all. r²SCAN's lowest band from the last start that moves the guest 1.8 Å or more is given, with any that ends in a well preferred.", "definitions": "The solution energy is the cell's with the guest, less the host's and that of an atom of the guest's element. Where the host relaxed to a lower state once the guest was taken out, that state is the reference (host_settled_by_eV). The barrier is the path's top over its start, and the top over the element is the sum of those two. Any settling of the glass along the path counts in its top and end. An element's reference is its crystal, relaxed in each functional: face-centred cubic Al. A rate is (kT/h) exp(−barrier/kT), with that prefactor assumed, for a guest that is already at the start. It ignores the hop back, and so is no rate of diffusion. Neighbours lie within 0.45 Å of the sum of the two covalent radii. Charges and volumes are Bader's, and are null where the program warned of unstable basins at or beside the guest, and for Be, whose charges proved erratic. Moments are Hirshfeld's, and in a host that is otherwise no magnet a small one on the cell alone may be an artefact. atoms_near lists those within 3.6 Å of the guest, by their x, y and z from it in Å. band is at the one k-point, and gives each image's distance of the guest from its start in Å, and its energy in eV. Of the other bands, an unfinished one was usually stopped as too high, so its top is no saddle, and one to no well ends under 0.05 eV below its top. band's_warnings are the program's own codes. estimated_change_at_a_relaxed_volume_eV comes from the pressures and the bulk modulus, and isn't included in any value.", "lab_check": "This missed its check. In 16 scored cases in glasses of metals alone, the main method's mean barrier was on average 48% from the measured activation energy of diffusion (Hahn et al., 1987; Dörner and Mehrer, 1991; Sharma et al., 1994; Faupel et al., 2003; Rigoni et al., 2024), and too low in all, where our mark was 20%. So these single hops' barriers and rates shouldn't be taken for those of long-range diffusion. Changes between guests in one glass were off by a mean of 0.18 eV, or 65% of their measured size, and 8 of the 8 over 0.3 eV had the right sign. Ag's mean barrier in CuZr was 32% over a doubtful measurement that we had set aside beforehand. No solution energy was checked.", "known_errors": "Sites differ, so in nitrides and carbides a case's mean solution energy has a standard error of about 0.24 eV (34% of its typical size), and its mean barrier one of 0.23 eV (18%). In other hosts those are 0.16 eV (26%) and 0.18 eV (16%). A missed path leaves a barrier too high, and a missed site leaves a solution energy too high and usually its barrier too low. A settling of the glass that no run exposed counts as binding, and leaves a solution energy too low. The later rounds of the search lowered the first round's top by over 0.1 eV in 161 of 791 voids. In 5% of hops the motion across the top is chiefly the host's, so the barrier of the guest's own step may differ. In 15 cases, a search twice as hard from another seed moved 90 solution energies by a mean of 0.24 eV (31% of their mean size): 22 down and 14 up by over 0.1 eV, and at worst by 2.0. It moved 88 barriers by a mean of 0.29 eV (22% of their mean size): 22 down and 24 up by over 0.1 eV, and at worst by 2.5. It moved those 15 cases' mean barriers by a mean of 0.16 eV (12% of their mean size). Going from the one k-point to the mesh moved 1309 barriers of voids and vacancies by a mean of 0.05 eV (5% of their mean size), and a 3×3×3 mesh then moved 16 voids' barriers by a mean of 0.02 eV (1% of their mean size). VASP's r²SCAN, on the same structures, differed from 23 barriers by a mean of 0.005 eV (0.5% of their mean size). The test of a top's order left 13 voids' barriers unchanged, 12 of them in metallic glasses. Three more, in trial cells of nitrides, gave no comparison, as the repeat found a lower start. No larger cell was tried.", "the_host": {"cells": "3 periodic cells with no surface, chosen from four or five for a low energy and no strong Bragg peak, though so small a cell can be partly ordered or demixed. Learned potentials quenched them from the melt (NEP89, under 1 GPa, at about 2 K/ps; PET-MAD-S 1.6 at about 50 K/ps). The learned PET-MAD-S 1.6 annealed each briefly and kept whichever of 550 or more local disturbances, swaps of unlike atoms among them, lowered it, and r²SCAN relaxed it to about zero stress. Such a glass can still settle further, and a deposited film can be more porous, less pure or crystalline.", "atoms_in_a_cell": {"Cu": 50, "Ta": 50}, "in_r²SCAN_without_spin": {"density_g_cm3": 13.54, "one_cell's_rough_bulk_modulus_GPa": 190, "states_at_the_Fermi_level_per_eV_and_atom": 0.66}}, "over_the_voids": {"solution_energy_eV": {"count": 6, "mean": {"r²SCAN": -0.33, "PBEsol": -0.25, "RPBE": -0.24}, "r²SCAN's_range": [-0.9, 0.16], "r²SCAN's_standard_error": 0.14, "methods'_agreement_beyond_0.05_eV": {"on_each_member's_sign": {"agree": 6, "disagree": 0}, "on_each_pair's_order": {"agree": 12, "disagree": 1, "too_close_to_tell": 2}}}, "barrier_eV": {"count": 6, "mean": {"r²SCAN": 1.14, "PBEsol": 1.09, "RPBE": 1.01}, "r²SCAN's_range": [1.31], "r²SCAN's_standard_error": 0.07, "methods'_agreement_beyond_0.05_eV": {"on_each_member's_sign": {"agree": 6, "disagree": 0}, "on_each_pair's_order": {"agree": 9, "disagree": 3, "too_close_to_tell": 3}}}, "top_over_the_element_eV": {"count": 6, "mean": {"r²SCAN": 0.81, "PBEsol": 0.84, "RPBE": 0.77}, "r²SCAN's_range": [0.41, 1.1], "r²SCAN's_standard_error": 0.1, "methods'_agreement_beyond_0.05_eV": {"on_each_member's_sign": {"agree": 6, "disagree": 0}, "on_each_pair's_order": {"agree": 9, "disagree": 4, "too_close_to_tell": 2}}}}, "voids": [{"cell": 1, "solution_energy_eV": {"r²SCAN": 0.16, "PBEsol": 0.26, "RPBE": 0.2}, "barrier_eV": {"PBEsol": 0.83, "RPBE": 0.7}, "top_over_the_element_eV": {"r²SCAN": 1.03, "PBEsol": 1.09, "RPBE": 0.9}, "end_over_start_eV": {"r²SCAN": 0.72, "PBEsol": 0.65, "RPBE": 0.54}, "log10_of_the_hop's_rate_per_s": {"100 °C": {"r²SCAN": 1.1, "PBEsol": 1.7, "RPBE": 3.4, "spread": 2.3}, "400 °C": {"r²SCAN": 6.6, "PBEsol": 6.9, "RPBE": 7.9, "spread": 1.3}}, "in_r²SCAN": {"start's_distance_from_the_void_Å": 0.8, "at_the_start": {"neighbours": {"Cu": {"count": 6, "shortest_Å": 2.25, "mean_Å": 2.44}, "Ta": {"count": 5, "shortest_Å": 2.68, "mean_Å": 2.95}}, "charge_e": 1.49, "volume_Å³": 7.3, "moment_μB": 0.0, "atoms_near": "Cu 2.16 0.63 0.13; Cu -0.23 0.33 2.22; Cu -1.61 -0.16 -1.65; Cu -1.63 1.73 0.32; Cu -1.02 -1.96 1.33; Ta -0.13 -2.40 -1.17; Ta 1.09 0.22 -2.52; Cu -0.26 2.49 -1.35; Ta -2.93 -0.31 0.82; Cu 2.47 -1.48 -1.09; Ta 2.00 -1.69 1.63; Ta 0.64 2.81 1.29; Cu 2.23 0.98 2.46"}, "host_atoms_displaced_over_1_Å_at_the_start": {}, "rise_in_the_cell's_pressure_on_insertion_GPa": 2.01, "estimated_change_at_a_relaxed_volume_eV": {"solution_energy": -0.1, "barrier": -0.04}, "at_the_top": {"neighbours": {"Cu": {"count": 6, "shortest_Å": 2.25, "mean_Å": 2.35}, "Ta": {"count": 3, "shortest_Å": 2.57, "mean_Å": 2.91}}, "charge_e": 1.67, "volume_Å³": 6.4, "moment_μB": 0.0, "atoms_near": "Cu -1.76 0.25 1.39; Cu -1.08 2.03 -0.11; Cu 1.72 -1.12 1.13; Cu 2.04 1.24 -0.16; Cu -1.58 -1.75 -0.45; Cu -0.94 0.09 -2.21; Ta 1.25 -1.52 -1.65; Ta 0.56 1.36 2.40; Cu -0.24 -1.25 2.72; Ta 0.81 2.25 -2.35; Ta -3.32 0.41 -0.67; Cu 0.72 3.38 0.17"}, "moving_most_across_the_top": "the guest", "at_the_end": {"neighbours": {"Cu": {"count": 7, "shortest_Å": 2.29, "mean_Å": 2.49}, "Ta": {"count": 5, "shortest_Å": 2.75, "mean_Å": 3.0}}, "charge_e": 1.59, "volume_Å³": 7.0, "moment_μB": 0.0}, "jump_Å": 2.69, "neighbours_left_behind": 5, "other_atoms_that_moved_over_1_Å": ["Cu 2.1"], "band": [[0.0, 0.0], [0.4, 0.14], [0.8, 0.35], [1.1, 0.47], [1.5, 0.68], [1.9, 0.81], [2.2, 0.75], [2.5, 0.66], [2.7, 0.62]], "other_bands'_tops_eV": ["0.81", "1.01 (unfinished)", "1.42 (unfinished)", "1.51 (unfinished)", "1.57 (unfinished)"], "moved_with_spin": false, "rise_in_the_cell's_pressure_from_start_to_top_GPa": 0.33}}, {"cell": 1, "solution_energy_eV": {"r²SCAN": -0.13, "PBEsol": -0.09, "RPBE": -0.14}, "barrier_eV": {"r²SCAN": 1.23, "PBEsol": 1.13, "RPBE": 0.97}, "top_over_the_element_eV": {"r²SCAN": 1.1, "PBEsol": 1.04, "RPBE": 0.83}, "end_over_start_eV": {"PBEsol": 0.85, "RPBE": 0.73}, "log10_of_the_hop's_rate_per_s": {"100 °C": {"r²SCAN": -3.7, "PBEsol": -2.4, "RPBE": -0.2, "spread": 3.5}, "400 °C": {"r²SCAN": 3.9, "PBEsol": 4.7, "RPBE": 5.9, "spread": 2.0}}, "in_r²SCAN": {"start's_distance_from_the_void_Å": 0.7, "at_the_start": {"neighbours": {"Cu": {"count": 5, "shortest_Å": 2.36, "mean_Å": 2.52}, "Ta": {"count": 6, "shortest_Å": 2.53, "mean_Å": 2.8}}, "charge_e": 1.16, "volume_Å³": 8.5, "moment_μB": 0.0, "atoms_near": "Cu -1.75 1.11 -1.13; Cu 0.33 2.32 -0.52; Cu 0.74 -1.02 2.07; Ta 1.77 -1.76 -0.40; Ta -1.12 1.40 1.93; Cu 0.56 0.83 -2.47; Cu 2.39 0.97 -0.94; Ta -0.77 -1.49 -2.20; Ta -2.66 -0.81 0.53; Ta 1.82 1.39 1.89; Ta -0.62 -3.00 0.35"}, "host_atoms_displaced_over_1_Å_at_the_start": {"Ta": 1}, "rise_in_the_cell's_pressure_on_insertion_GPa": 1.86, "estimated_change_at_a_relaxed_volume_eV": {"solution_energy": -0.09, "barrier": -0.04}, "at_the_top": {"neighbours": {"Cu": {"count": 2, "shortest_Å": 2.37, "mean_Å": 2.6}, "Ta": {"count": 8, "shortest_Å": 2.51, "mean_Å": 2.82}}, "charge_e": 0.8, "volume_Å³": 10.5, "moment_μB": 0.0, "atoms_near": "Cu 1.72 0.44 1.57; Ta -2.37 0.82 0.11; Ta 0.69 -2.37 -0.85; Ta 2.36 0.40 -1.07; Ta -0.90 0.10 2.65; Cu -0.79 2.18 -1.61; Ta 0.24 -0.15 -2.88; Ta -0.16 2.60 1.27; Ta -1.97 -1.47 -1.77; Cu 0.24 -2.33 2.05; Ta -2.26 -2.10 0.86; Cu 1.30 3.14 -0.92"}, "moving_most_across_the_top": "the guest", "at_the_end": {"neighbours": {"Cu": {"count": 2, "shortest_Å": 2.41, "mean_Å": 2.47}, "Ta": {"count": 8, "shortest_Å": 2.57, "mean_Å": 2.82}}, "charge_e": 0.65, "volume_Å³": 10.9, "moment_μB": 0.0}, "jump_Å": 2.53, "neighbours_left_behind": 6, "other_atoms_that_moved_over_1_Å": ["Ta 1.5"], "band": [[0.0, 0.0], [0.4, 0.23], [0.7, 0.48], [1.1, 0.8], [1.4, 1.04], [1.8, 1.22], [2.1, 1.08], [2.3, 0.89], [2.5, 0.8]], "other_bands'_tops_eV": ["1.22", "1.38", "1.48", "1.38 (unfinished)", "1.53 (unfinished)"], "moved_with_spin": false, "rise_in_the_cell's_pressure_from_start_to_top_GPa": 0.4}}, {"cell": 2, "solution_energy_eV": {"r²SCAN": -0.35, "PBEsol": -0.37, "RPBE": -0.27}, "barrier_eV": {"r²SCAN": 1.03, "PBEsol": 1.05, "RPBE": 1.04}, "top_over_the_element_eV": {"r²SCAN": 0.68, "PBEsol": 0.68, "RPBE": 0.77}, "end_over_start_eV": {"r²SCAN": 0.0, "PBEsol": 0.06, "RPBE": 0.03}, "log10_of_the_hop's_rate_per_s": {"100 °C": {"r²SCAN": -1.1, "PBEsol": -1.3, "RPBE": -1.2, "spread": 0.2}, "400 °C": {"r²SCAN": 5.4, "PBEsol": 5.3, "RPBE": 5.4, "spread": 0.1}}, "in_r²SCAN": {"start's_distance_from_the_void_Å": 0.5, "at_the_start": {"neighbours": {"Cu": {"count": 9, "shortest_Å": 2.33, "mean_Å": 2.48}, "Ta": {"count": 1, "shortest_Å": 3.29, "mean_Å": 3.29}}, "charge_e": 1.77, "volume_Å³": 6.6, "moment_μB": 0.0, "atoms_near": "Cu 0.50 2.06 -0.96; Cu 0.32 -0.93 2.11; Cu -0.45 -1.66 -1.63; Cu -2.11 0.41 -1.14; Cu -2.01 -0.27 1.34; Cu 1.42 -2.10 0.04; Cu 2.56 0.09 -0.32; Cu 1.64 1.34 1.51; Cu -0.56 1.62 2.15; Cu -0.55 0.41 -2.95; Ta -1.01 -2.98 0.95; Cu 1.93 0.88 -2.57; Ta -2.13 2.68 0.28"}, "host_atoms_displaced_over_1_Å_at_the_start": {"Cu": 2}, "rise_in_the_cell's_pressure_on_insertion_GPa": 1.68, "estimated_change_at_a_relaxed_volume_eV": {"solution_energy": -0.07, "barrier": -0.01}, "at_the_top": {"neighbours": {"Cu": {"count": 8, "shortest_Å": 2.24, "mean_Å": 2.52}, "Ta": {"count": 2, "shortest_Å": 2.83, "mean_Å": 2.88}}, "charge_e": 1.62, "volume_Å³": 7.4, "moment_μB": 0.0}, "moving_most_across_the_top": "Cu, 2.2 Å from the guest", "at_the_end": {"neighbours": {"Cu": {"count": 6, "shortest_Å": 2.35, "mean_Å": 2.5}, "Ta": {"count": 4, "shortest_Å": 2.74, "mean_Å": 2.89}}, "charge_e": 1.24, "volume_Å³": 9.0, "moment_μB": 0.0}, "jump_Å": 2.19, "neighbours_left_behind": 6, "other_atoms_that_moved_over_1_Å": ["Cu 2.5"], "band": [[0.0, 0.0], [0.3, 0.2], [0.7, 0.8], [1.0, 1.0], [1.5, 0.75], [1.6, 0.53], [1.8, 0.37], [2.0, 0.5], [2.2, 0.47], [2.2, 0.17], [2.2, 0.01]], "other_bands'_tops_eV": ["1.16", "1.29 (unfinished)", "1.32 (unfinished)", "1.83 (unfinished)", "1.83 (unfinished)"], "moved_with_spin": false, "rise_in_the_cell's_pressure_from_start_to_top_GPa": 0.14}}, {"cell": 2, "took_the_site_of_a_host_atom": "Cu", "solution_energy_eV": {"r²SCAN": -0.43, "PBEsol": -0.29, "RPBE": -0.22}, "barrier_eV": {"r²SCAN": 1.22, "PBEsol": 1.24, "RPBE": 1.21}, "top_over_the_element_eV": {"r²SCAN": 0.79, "PBEsol": 0.94, "RPBE": 0.99}, "end_over_start_eV": {"r²SCAN": 0.01, "PBEsol": 0.01, "RPBE": -0.03}, "log10_of_the_hop's_rate_per_s": {"100 °C": {"r²SCAN": -3.6, "PBEsol": -3.8, "RPBE": -3.4, "spread": 0.4}, "400 °C": {"r²SCAN": 4.0, "PBEsol": 3.9, "RPBE": 4.1, "spread": 0.2}}, "in_r²SCAN": {"start's_distance_from_the_void_Å": 4.1, "at_the_start": {"neighbours": {"Cu": {"count": 6, "shortest_Å": 2.38, "mean_Å": 2.47}, "Ta": {"count": 5, "shortest_Å": 2.7, "mean_Å": 2.89}}, "charge_e": 1.23, "volume_Å³": 8.5, "moment_μB": 0.0, "atoms_near": "Cu -1.00 -0.89 -1.97; Cu -0.17 1.01 2.21; Cu 1.82 1.31 0.98; Cu 1.13 -1.08 1.94; Cu 2.37 -0.81 -0.37; Cu -1.63 1.24 -1.49; Ta -1.91 -1.57 1.08; Ta 1.14 1.15 -2.23; Ta -0.12 2.89 -0.23; Ta 0.35 -2.98 -0.10; Cu 1.17 -1.63 -2.24; Ta -2.52 1.32 1.20"}, "host_atoms_displaced_over_1_Å_at_the_start": {"Cu": 1}, "rise_in_the_cell's_pressure_on_insertion_GPa": 1.8, "estimated_change_at_a_relaxed_volume_eV": {"solution_energy": -0.08, "barrier": -0.02}, "at_the_top": {"neighbours": {"Cu": {"count": 5, "shortest_Å": 2.29, "mean_Å": 2.33}, "Ta": {"count": 4, "shortest_Å": 2.72, "mean_Å": 3.01}}, "charge_e": 1.52, "volume_Å³": 7.5, "moment_μB": 0.0, "atoms_near": "Cu 1.95 -0.26 -1.17; Cu -1.51 0.15 -1.74; Cu 0.30 -0.33 2.27; Cu 1.19 1.97 0.30; Cu -0.84 1.66 1.51; Ta -0.25 -2.58 -0.83; Ta -2.55 -0.98 0.44; Cu 0.38 -1.09 -2.85; Ta 0.57 1.67 -2.75; Ta 3.15 0.28 1.00; Ta 1.85 -2.70 0.85; Ta -0.98 3.21 -1.01; Cu 1.62 1.53 2.71; Ta -0.66 -2.67 2.23"}, "moving_most_across_the_top": "the guest", "at_the_end": {"neighbours": {"Cu": {"count": 6, "shortest_Å": 2.32, "mean_Å": 2.51}, "Ta": {"count": 6, "shortest_Å": 2.75, "mean_Å": 2.87}}, "charge_e": null, "moment_μB": 0.0}, "jump_Å": 2.35, "neighbours_left_behind": 4, "other_atoms_that_moved_over_1_Å": ["Cu 2.1", "Cu 2.0", "Cu 1.2"], "band": [[0.0, 0.0], [0.0, 0.1], [0.1, 0.47], [0.4, 0.62], [0.7, 0.98], [1.1, 1.21], [1.6, 1.0], [2.0, 0.56], [2.3, 0.18], [2.4, 0.07]], "other_bands'_tops_eV": ["1.24", "1.62", "1.74 (unfinished)", "1.74 (unfinished)", "1.92 (unfinished)"], "moved_with_spin": false, "rise_in_the_cell's_pressure_from_start_to_top_GPa": 0.19}}, {"cell": 3, "took_the_site_of_a_host_atom": "Cu", "solution_energy_eV": {"r²SCAN": -0.9, "PBEsol": -0.76, "RPBE": -0.74}, "barrier_eV": {"r²SCAN": 1.31, "PBEsol": 1.22, "RPBE": 1.1}, "top_over_the_element_eV": {"r²SCAN": 0.41, "PBEsol": 0.46, "RPBE": 0.36}, "end_over_start_eV": {"r²SCAN": 0.0, "PBEsol": -0.01, "RPBE": 0.0}, "log10_of_the_hop's_rate_per_s": {"100 °C": {"r²SCAN": -4.8, "PBEsol": -3.6, "RPBE": -1.9, "spread": 2.9}, "400 °C": {"r²SCAN": 3.3, "PBEsol": 4.0, "RPBE": 4.9, "spread": 1.6}}, "in_r²SCAN": {"start's_distance_from_the_void_Å": 4.3, "at_the_start": {"neighbours": {"Cu": {"count": 6, "shortest_Å": 2.45, "mean_Å": 2.59}, "Ta": {"count": 6, "shortest_Å": 2.82, "mean_Å": 2.93}}, "charge_e": 0.92, "volume_Å³": 10.3, "moment_μB": 0.0}, "host_atoms_displaced_over_1_Å_at_the_start": {"Cu": 5}, "rise_in_the_cell's_pressure_on_insertion_GPa": 1.74, "estimated_change_at_a_relaxed_volume_eV": {"solution_energy": -0.07, "barrier": -0.04}, "at_the_top": {"neighbours": {"Cu": {"count": 7, "shortest_Å": 2.23, "mean_Å": 2.5}, "Ta": {"count": 4, "shortest_Å": 2.6, "mean_Å": 2.9}}, "charge_e": 1.38, "volume_Å³": 7.8, "moment_μB": 0.0, "atoms_near": "Cu -0.51 1.06 -1.89; Cu -0.79 1.01 1.92; Cu 0.44 -1.95 -1.31; Cu -1.85 -0.85 -1.34; Cu 1.74 1.39 -1.31; Ta 0.38 -1.91 1.72; Ta 2.14 0.83 1.38; Cu -2.26 -0.76 1.38; Cu 0.30 2.75 0.32; Ta -2.50 1.86 -0.41; Ta 2.69 -1.68 0.28; Cu -1.81 -2.80 0.06; Cu -0.26 -0.72 -3.41"}, "moving_most_across_the_top": "the guest", "at_the_end": {"neighbours": {"Cu": {"count": 7, "shortest_Å": 2.4, "mean_Å": 2.62}, "Ta": {"count": 5, "shortest_Å": 2.69, "mean_Å": 2.9}}, "charge_e": null, "moment_μB": 0.0}, "jump_Å": 3.62, "neighbours_left_behind": 8, "other_atoms_that_moved_over_1_Å": ["Cu 2.6", "Cu 2.5", "Cu 2.5", "Cu 2.4"], "band": [[0.0, 0.0], [0.1, 0.59], [0.1, 0.92], [0.5, 1.08], [0.6, 1.08], [0.2, 0.94], [0.5, 1.08], [1.1, 1.1], [1.8, 1.22], [2.9, 0.66], [3.6, 0.0]], "other_bands'_tops_eV": ["1.22", "1.87", "1.62 (unfinished)", "1.97 (unfinished)", "2.28 (unfinished)"], "moved_with_spin": false, "rise_in_the_cell's_pressure_from_start_to_top_GPa": 0.41}}, {"cell": 3, "took_the_site_of_a_host_atom": "Cu", "solution_energy_eV": {"PBEsol": -0.24, "RPBE": -0.25}, "barrier_eV": {"PBEsol": 1.07, "RPBE": 1.04}, "top_over_the_element_eV": {"PBEsol": 0.83, "RPBE": 0.78}, "end_over_start_eV": {"PBEsol": -0.19, "RPBE": -0.19}, "log10_of_the_hop's_rate_per_s": {"100 °C": {"r²SCAN": -3.1, "PBEsol": -1.6, "RPBE": -1.2, "spread": 1.9}, "400 °C": {"r²SCAN": 4.3, "PBEsol": 5.1, "RPBE": 5.4, "spread": 1.1}}, "in_r²SCAN": {"start's_distance_from_the_void_Å": 1.7, "at_the_start": {"neighbours": {"Cu": {"count": 4, "shortest_Å": 2.51, "mean_Å": 2.68}, "Ta": {"count": 7, "shortest_Å": 2.64, "mean_Å": 2.9}}, "charge_e": 0.76, "volume_Å³": 11.3, "moment_μB": 0.0, "atoms_near": "Cu 0.96 -0.21 -2.31; Cu 2.37 -1.02 -0.30; Ta 0.67 -0.83 2.41; Cu -0.45 -2.03 -1.67; Ta -2.05 0.21 -1.81; Ta 0.16 2.36 -1.55; Ta 0.04 2.03 2.04; Ta -2.06 2.06 0.37; Ta -1.52 -2.30 1.02; Cu 2.50 0.80 1.38; Cu 0.95 -2.83 0.22; Cu 2.54 1.52 -0.85; Ta -2.15 -0.03 2.54; Cu -3.52 -0.36 0.23"}, "host_atoms_displaced_over_1_Å_at_the_start": {"Cu": 3, "Ta": 1}, "rise_in_the_cell's_pressure_on_insertion_GPa": 1.98, "estimated_change_at_a_relaxed_volume_eV": {"solution_energy": -0.09, "barrier": -0.02}, "at_the_top": {"neighbours": {"Cu": {"count": 4, "shortest_Å": 2.35, "mean_Å": 2.38}, "Ta": {"count": 4, "shortest_Å": 2.74, "mean_Å": 2.94}}, "charge_e": 1.26, "volume_Å³": 9.7, "moment_μB": 0.0, "atoms_near": "Cu 0.54 1.80 1.40; Cu 1.99 -1.06 0.67; Cu 0.66 -0.91 -2.12; Cu -1.02 -2.07 -0.76; Ta -2.63 0.16 -0.77; Ta -0.44 2.70 -0.70; Cu 0.40 -2.78 1.12; Ta -0.02 -0.56 2.98; Ta 2.65 1.71 -0.16; Cu 1.52 1.60 -2.53; Cu 2.30 0.71 2.36; Ta -1.25 0.85 -3.05; Ta -2.65 1.99 1.26"}, "moving_most_across_the_top": "the guest", "at_the_end": {"neighbours": {"Cu": {"count": 5, "shortest_Å": 2.31, "mean_Å": 2.44}, "Ta": {"count": 5, "shortest_Å": 2.68, "mean_Å": 2.83}}, "charge_e": 1.09, "volume_Å³": 9.0, "moment_μB": 0.0}, "jump_Å": 2.14, "neighbours_left_behind": 6, "other_atoms_that_moved_over_1_Å": ["Cu 3.3", "Ta 2.1", "Cu 2.0", "Cu 1.8", "Cu 1.5"], "band": [[0.0, 0.0], [0.1, 0.01], [0.1, -0.01], [0.1, 0.07], [0.2, 0.13], [0.5, 0.67], [1.1, 1.1], [1.8, 0.7], [2.1, 0.49], [2.3, 0.18], [2.1, -0.21]], "other_bands'_tops_eV": ["1.36", "1.43 (unfinished)", "1.89 (unfinished)"], "moved_with_spin": false, "rise_in_the_cell's_pressure_from_start_to_top_GPa": 0.22}}], "run_times": ["a search for paths on the learned potential PET-MAD-S 1.6 (101 atoms): 2,972 s on 16 vCPUs (AMD EPYC).", "r²SCAN relaxations and elastic bands in our DFT code, for a guest in a void, 12 runs (101 atoms): 44 to 113 s each on one H200.", "searches for saddles and their ends with a learned potential, and not DFT, 6 runs (101 atoms): 99 to 161 s each on one shared H100.", "searches for lower electronic states, and single points in r²SCAN, PBEsol and RPBE, in our DFT code, 8 runs (100 to 101 atoms): 49 to 158 s each on one H200.", "r²SCAN relaxation of an element's crystal in our DFT code (1 atoms): 6 s on 8 vCPUs (AMD EPYC).", "PBEsol relaxation of an element's crystal in our DFT code (1 atoms): 5 s on 8 vCPUs (AMD EPYC).", "RPBE relaxation of an element's crystal in our DFT code (1 atoms): 6 s on 8 vCPUs (AMD EPYC).", "searches for lower electronic states, and single points in r²SCAN, PBEsol and RPBE, in our DFT code (100 atoms): 58 s on one H100."]}